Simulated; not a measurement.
{"formula": "Nd3B2N4", "space_group": "Immm", "property": "relaxed structure and formation energy", "method": {"name": "r²SCAN", "program": "our DFT code", "known_error": "On compounds of trivalent lanthanides with 4f in the core in our tests, it missed measured volumes by 1.5% and five formation enthalpies by 0.1 eV per atom on average. Its competing phases and elements may have used one too. Put on one zero, their energies agreed within 0.13 meV per atom in nine of ten, but about one magnetic run in fifty ended in another state."}, "notes": ["A learned potential took the relaxation's first steps, and DFT finished it. No distortion of lower symmetry was looked for, except any that an order of spins or orbitals brings, so the crystal may be unstable against one.", "The hull is built from a list of measured and predicted phases of these elements, in the same method. Most of those were relaxed by a learned potential and then loosely by DFT, which in a few left the potential's cell as it was.", "The states at the Fermi level are averaged over about 0.1 eV.", "A label such as Nd1 counts that element's sites, in the structure's order.", "The formation energy is relative to double hcp Nd, α-rhombohedral B and N₂ molecules.", "Our list of phases has no other structure of this formula, so none was compared.", "Nd is calculated as trivalent, with its 4f electrons held in the core, so their moment and levels are left out. Its PAW file is pslibrary's, regenerated with an added f projector that was set by agreement with VASP.", "Holding 4f in the core leaves false steps in formation energy from one lanthanide to the next. The energy above the hull mostly cancels these steps. A frozen 4f shell overstates the lanthanides' contraction. In our r²SCAN tests against measured cells, insulators' volumes were typically 2% too large with Pr or Nd and 1 to 2% too small with Dy to Tm, against 0.5% too large with Y, La or Lu."], "structure": {"cell": {"a": 3.543, "b": 6.297, "c": 10.836}, "sites": [["Nd", "2a", 0, 0, 0], ["Nd", "4j", 0.5, 0, 0.2982], ["B", "4h", 0, 0.1428, 0.5], ["N", "8l", 0, 0.2559, 0.3813]], "relaxed_in": "r²SCAN", "before_relaxation": {"source": "a calculated one from the Materials Project", "space_group": "Immm", "cell": {"a": 3.541, "b": 6.297, "c": 10.834}, "sites": [["Nd", "2a", 0, 0, 0], ["Nd", "4j", 0.5, 0, 0.2985], ["B", "4h", 0, 0.1427, 0.5], ["N", "8l", 0, 0.2563, 0.3812]]}}, "values": {"formation_energy_eV_per_atom": -1.491, "energy_above_hull_meV_per_atom": 0, "band_gap_eV": 0.0, "states_at_fermi_level_per_eV_per_atom": 0.11, "unenhanced_sommerfeld_coefficient_mJ_per_K2_per_mol_of_atoms": 0.26, "density_g_per_cm3": 7.01, "volume_Å3_per_atom": 13.43, "magnetic_order_without_4f_moments": "none", "dimensions_of_bonding": 3, "is_polar": false, "nearest_neighbours_Å": {"B–N": 1.47, "Nd–N": 2.48}, "neighbours": {"Nd1": "8 N at 2.67 Å, 4 B at 2.86 Å and 10 Nd (2 at 3.54, 4 at 3.69 and 4 at 3.83 Å)", "Nd2": "6 N (2 at 2.48 and 4 at 2.56 Å), 4 B at 2.95 Å and 10 Nd at 3.54 to 3.83 Å", "B": "2 N at 1.47 Å (122° apart), 1 B at 1.80 Å and 2 Nd at 2.86 Å", "N": "1 B at 1.47 Å and 5 Nd (1 at 2.48, 2 at 2.56 and 2 at 2.67 Å)"}, "lowest_mixture_of_other_formulas": [{"formula": "Nd4B2N5", "space_group": "C2/m", "share_of_atoms": 0.752, "formation_energy_eV_per_atom": -1.516, "structure_is_by_analogy": true}, {"formula": "NdBN2", "space_group": "R-3c", "share_of_atoms": 0.205, "formation_energy_eV_per_atom": -1.534, "structure_is_from": "the Materials Project"}, {"formula": "NdB4", "space_group": "P4/mbm", "share_of_atoms": 0.043, "formation_energy_eV_per_atom": -0.63, "structure_is_from": "the Materials Project"}], "energy_above_that_mixture_meV_per_atom": -9}, "measured": ["Measured: density 7.13 g/cm³ (orthorhombic, calculated from X-ray cell).", "Measured: density 7.15 g/cm³ (orthorhombic, single crystal, calculated from X-ray cell)."], "notes_on_the_results": {"notes": ["The relaxed crystal is itself among the listed phases, one from the Materials Project, and the Materials Project or the COD lists a sample in its space group.", "No lower state came from starting with parallel spins."]}, "run_times": {"relaxation_and_ground_state": ["Our DFT code, r²SCAN single point, 5 runs (9 atoms): from 8 s (768 k-points) to 12 s (300 k-points, spin-polarised, light settings) on 4 vCPUs (AMD EPYC), summing to 49 s.", "Our DFT code, r²SCAN relaxation, 2 runs (9 atoms): 5 s (324 k-points, 6 steps) and 5 s (768 k-points, 4 steps) on 16 vCPUs (AMD EPYC).", "Our DFT code, r²SCAN single point with band energies (9 atoms, 432 k-points, bands at 307 k-points): 6 s on 16 vCPUs (AMD EPYC).", "Together these used 7.5 vCPU-minutes."]}}